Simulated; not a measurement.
{"material": "ZrO2 with Gd on 6.25% of the cation sites and compensating vacancies on 1.56% of the O sites, as a (001) film at +1% biaxial strain", "wanted": "its permittivity, stiffness and piezoelectric constants", "series": ["Fluorite oxides with 2 Gd on cation sites and 1 anion vacancy, in a cell of 32 formula units, as a (001) film at +1% strain: the host changes", "ZrO2 with 2 X on cation sites and 1 anion vacancy, in a cell of 32 formula units, as a (001) film at +1% strain: the element X changes", "ZrO2 with 2 Gd on cation sites and 1 anion vacancy, in a cell of 32 formula units, as a (001) film: the strain changes"], "method": "Plane-wave PAW DFT in our DFT code, at 0 K, in a neutral periodic cell of 32 formula units, Zr30Gd2O63, with a smooth cutoff centred at 570 eV (510 in HSE06). Structures were searched with the learned potential PET-MAD, and relaxed on the forces of r²SCAN+rVV10. The cations are in one fixed quasi-random arrangement. Vacancies and guest anions are on the lowest sites that a search of each stress-free phase found. The search for the tetragonal phase leans against forms in which Hf and Zr lose their eighth bond, so such a form can lie lower. The film is a bulk cell with no surfaces, whose plane is held at this strain from the same composition's stress-free polar phase (positive is tensile). It can stretch and shear out of that plane. The other phases are clamped to that plane, each in the lowest of the orientations that fit it best. One that wasn't found may last in an orientation that fits less well. The 4f shell of Gd is held in the core. Values in r²SCAN, PBEsol and LDA are each relaxed again in that functional, on its own lattice. Gaps are between the last filled and the first empty level on four k-points that include Γ, after a search for lower electronic states, and HSE06's are on the r²SCAN+rVV10 structures. Optical permittivities and Born charges are by perturbation theory, on k-points that our DFT code refines. The ions' harmonic response, the stiffness and the Berry phases are by finite differences on the k-point (¼, ¼, ¼).", "definitions": "Permittivities are relative and at fixed strain, stiffnesses are at fixed field, and piezoelectric constants are the proper ones. All are those of one domain, with no part from moving walls, hopping defects or a change of phase. Axes 1, 2 and 3 are x, y and z, which lie along or near each cell's a, b and c. In the polar phase a is the long axis, and c points along the polarisation as counted from the fluorite structure. The tetragonal phase has a cell like the fluorite's, and its fourfold axis is that of its largest shift, which is usually a. d33f is along the normal of the film, with the plane across it clamped. A mean is a third of the trace. Stiffnesses are the slopes of the stress in the strained state, and C13 is that of σ3. The effective polar frequency is that at which one vibration with all the Born charges' strength would give the ions' part of the permittivity. The shifts are means along axis 3, for a field or a strain along it, and linearity is tested only there. Coordinations are Hoppe's effective ones.", "known_errors": ["Mean errors of r²SCAN+rVV10 against measurements at room temperature, with marks that were set beforehand: monoclinic and polar fluorites' static permittivity, 17% on 4 values (mark 25%); bulk yttria-stabilised zirconia's static permittivity, 21% on 4 values (mark 20%) and 44% on 1 change with doping, which misses; doped tetragonal and cubic films' static permittivity, 41% on 6 values (mark 25%), which misses; yttria-stabilised zirconia's optical permittivity, 9% on 1 value (mark 10%).", "For HfO2 and its alloys alone, the sizes were off by these amounts: static permittivity −31 to +145% (8 values).", "For ZrO2 and its alloys alone, the sizes were off by these amounts: static permittivity −11 to +27% (6 values); optical permittivity +9% (1 value).", "Laboratories differ by up to about half on these permittivities. Stiffnesses, piezoelectric constants, strained films and uncompensated vacancies weren't checked against measurements.", "Against denser k-meshes, in one or two doped cells, the semilocal permittivities, stiffnesses and e33 moved by 0.2% at most, and the shears' e by under 2%, but the one k-point splits tetragonal HfO2's two equal principal values by up to 6%.", "In 16 polar cells VASP, along our DFT code's patterns of shifts, differed on average by 2.9% in the ions' part of ε33, 3.7% in e33 and 0.6% in C33.", "In 3 doped hafnias, the standard deviation between two or three quasi-random arrangements was 0 to 2% in the monoclinic phase's mean static permittivity, 1 to 5% in the polar one's, 18 to 39% in the tetragonal one's and 7 to 43% in e33.", "In 5 doped zirconias, the standard deviation between two or three quasi-random arrangements was 0 to 1% in the monoclinic phase's mean static permittivity, 1 to 10% in the polar one's, 2 to 7% in the tetragonal one's and 3 to 32% in e33."], "doubts": ["Some of these results are doubtful; see the notes after them."], "phases": {"polar orthorhombic (Pca2₁)": {"mean_static_permittivity": {"r²SCAN+rVV10": 27.2, "r²SCAN": 28.1, "PBEsol": 28.4, "LDA": 26.9}, "static_permittivity_normal_to_the_film": {"r²SCAN+rVV10": 31.1, "r²SCAN": 31.8, "PBEsol": 31.3, "LDA": 30.7}, "static_permittivity_11_22_33": {"r²SCAN+rVV10": [21.9, 28.6, 31.1], "r²SCAN": [22.3, 30.0, 31.8], "PBEsol": [23.2, 30.6, 31.3], "LDA": [21.9, 28.2, 30.7]}, "mean_optical_permittivity": {"r²SCAN+rVV10": 4.97, "r²SCAN": 4.95, "PBEsol": 5.42, "LDA": 5.41}, "e33_C_per_m2": {"r²SCAN+rVV10": -1.58, "r²SCAN": -1.39, "PBEsol": -1.49, "LDA": -1.68}, "e31_C_per_m2": {"r²SCAN+rVV10": -1.48, "r²SCAN": -1.86, "PBEsol": -1.41, "LDA": -0.71}, "e32_C_per_m2": {"r²SCAN+rVV10": -1.71, "r²SCAN": -1.71, "PBEsol": -1.58, "LDA": -1.47}, "e15_C_per_m2": {"r²SCAN+rVV10": -0.18, "r²SCAN": -0.25, "PBEsol": -0.19, "LDA": -0.07}, "e24_C_per_m2": {"r²SCAN+rVV10": 0.76, "r²SCAN": 0.75, "PBEsol": 0.79, "LDA": 0.82}, "d33f_pm_per_V": {"r²SCAN+rVV10": -4.41, "r²SCAN": -3.87, "PBEsol": -4.3, "LDA": -4.67}, "C11_C22_C33_GPa": {"r²SCAN+rVV10": [316, 366, 363], "r²SCAN": [291, 362, 365], "PBEsol": [309, 353, 351], "LDA": [345, 375, 365]}, "C23_C13_C12_GPa": {"r²SCAN+rVV10": [122, 102, 118], "r²SCAN": [121, 93, 105], "PBEsol": [121, 103, 118], "LDA": [131, 123, 139]}, "C44_C55_C66_GPa": {"r²SCAN+rVV10": [75, 71, 101], "r²SCAN": [73, 65, 96], "PBEsol": [71, 67, 97], "LDA": [74, 75, 106]}, "gap_eV": {"r²SCAN+rVV10": 3.91, "r²SCAN": 3.96, "PBEsol": 3.47, "LDA": 3.46, "HSE06": 5.0}, "lattice_constants_A": {"r²SCAN+rVV10": [5.33, 5.139, 5.093], "r²SCAN": [5.345, 5.15, 5.108], "PBEsol": [5.315, 5.128, 5.079], "LDA": [5.268, 5.093, 5.038]}, "what_explains_them_in_r²SCAN+rVV10": {"angles_deg": [89.6, 89.7, 90.0], "volume_per_cation_site_A3": 34.87, "density_g_per_cm3": 6.041, "by_element": {"Gd": {"coordination": 6.9, "bond_A": 2.333, "bader_charge_e": 2.22, "mean_born_charge_e": 4.05, "shift_against_O_pm_per_MV_per_cm": 1.36, "shift_against_O_pm_per_percent_of_strain": -1.7}, "Zr": {"coordination": 6.6, "bond_A": 2.149, "bader_charge_e": 2.69, "mean_born_charge_e": 5.34, "shift_against_O_pm_per_MV_per_cm": 1.14, "shift_against_O_pm_per_percent_of_strain": -1.15}, "O": {"coordination": 3.3, "bond_A": 2.155, "bader_charge_e": -1.35, "mean_born_charge_e": -2.67}}, "mean_stress_in_the_plane_GPa": 4.1, "anions'_mean_polar_shift_A": 0.254, "vacancies'_and_guest_anions'_sites": [{"what": "anion vacancy", "bonded_sites": ["Zr", "Zr", "Zr"], "nearest_dopant_A": 4.4}], "effective_polar_frequency_per_cm": 282, "ions'_part_of_the_permittivity_33": {"linear": 26.2, "between fields of ±1 MV/cm": 26.4}, "with_the_ions_clamped": {"e33_C_per_m2": 0.59, "C33_GPa": 410}, "ions'_part_of_e33_C_per_m2": {"linear": -2.17, "between strains of ±0.5%": -2.18}}}, "tetragonal (P4₂/nmc)": {"orientation": "It has its fourfold axis in the film's plane.", "mean_static_permittivity": {"r²SCAN+rVV10": 63.3, "r²SCAN": 42.4, "PBEsol": 19.7, "LDA": 48.9}, "static_permittivity_normal_to_the_film": {"r²SCAN+rVV10": 77.9, "r²SCAN": 43.8, "PBEsol": 22.0, "LDA": 60.3}, "static_permittivity's_principal_values": {"r²SCAN+rVV10": [20.1, 63.9, 105.8], "r²SCAN": [19.0, 36.2, 71.9], "PBEsol": [16.0, 20.7, 22.3], "LDA": [21.7, 55.0, 70.1]}, "mean_optical_permittivity": {"r²SCAN+rVV10": 4.99, "r²SCAN": 4.87, "PBEsol": 5.18, "LDA": 5.45}, "gap_eV": {"r²SCAN+rVV10": 4.47, "r²SCAN": 4.47, "PBEsol": 3.94, "LDA": 4.01, "HSE06": 5.56}, "lattice_constants_A": {"r²SCAN+rVV10": [5.33, 5.139, 5.077], "r²SCAN": [5.345, 5.15, 5.137], "PBEsol": [5.315, 5.128, 5.188], "LDA": [5.268, 5.093, 5.017]}, "share_of_Hf_and_Zr_with_eight_bonds_of_those_that_vacancies_allow": {"r²SCAN+rVV10": 0.91, "r²SCAN": 0.23, "PBEsol": 0.0, "LDA": 0.95}, "what_explains_them_in_r²SCAN+rVV10": {"angles_deg": [90.6, 89.8, 90.0], "volume_per_cation_site_A3": 34.76, "density_g_per_cm3": 6.06, "by_element": {"Gd": {"coordination": 7.6, "bond_A": 2.356, "bader_charge_e": 2.22, "mean_born_charge_e": 4.05, "shift_against_O_pm_per_MV_per_cm": 2.64}, "Zr": {"coordination": 6.2, "bond_A": 2.146, "bader_charge_e": 2.69, "mean_born_charge_e": 5.38, "shift_against_O_pm_per_MV_per_cm": 3.67}, "O": {"coordination": 3.2, "bond_A": 2.156, "bader_charge_e": -1.35, "mean_born_charge_e": -2.69}}, "mean_stress_in_the_plane_GPa": 5.4, "anions'_mean_tetragonal_shift_along_a_b_c_A": [0.28, 0.01, 0.04], "vacancies'_and_guest_anions'_sites": [{"what": "anion vacancy", "bonded_sites": ["Zr", "Zr", "Zr", "Zr"], "nearest_dopant_A": 4.1}], "effective_polar_frequency_per_cm": 175, "ions'_part_of_the_permittivity_33": {"linear": 72.8, "between fields of ±1 MV/cm": 81.7}}}, "monoclinic (P2₁/c)": {"orientation": "It has its long axis (when stress-free) along the film's normal and its twofold axis in the film's plane.", "mean_static_permittivity": {"r²SCAN+rVV10": 20.1, "r²SCAN": 20.6, "PBEsol": 20.9, "LDA": 19.6}, "static_permittivity_normal_to_the_film": {"r²SCAN+rVV10": 16.9, "r²SCAN": 17.4, "PBEsol": 17.6, "LDA": 16.4}, "static_permittivity's_principal_values": {"r²SCAN+rVV10": [16.6, 21.4, 22.2], "r²SCAN": [17.1, 22.0, 22.6], "PBEsol": [17.3, 22.3, 23.2], "LDA": [16.2, 20.7, 21.9]}, "mean_optical_permittivity": {"r²SCAN+rVV10": 4.82, "r²SCAN": 4.79, "PBEsol": 5.23, "LDA": 5.22}, "gap_eV": {"r²SCAN+rVV10": 4.12, "r²SCAN": 4.18, "PBEsol": 3.66, "LDA": 3.63, "HSE06": 5.23}, "lattice_constants_A": {"r²SCAN+rVV10": [5.33, 5.139, 5.279], "r²SCAN": [5.345, 5.15, 5.308], "PBEsol": [5.315, 5.128, 5.282], "LDA": [5.268, 5.093, 5.233]}, "what_explains_them_in_r²SCAN+rVV10": {"angles_deg": [98.8, 90.2, 90.0], "volume_per_cation_site_A3": 35.72, "density_g_per_cm3": 5.897, "by_element": {"Gd": {"coordination": 6.8, "bond_A": 2.304, "bader_charge_e": 2.2, "mean_born_charge_e": 3.97, "shift_against_O_pm_per_MV_per_cm": 0.48}, "Zr": {"coordination": 6.6, "bond_A": 2.145, "bader_charge_e": 2.68, "mean_born_charge_e": 5.26, "shift_against_O_pm_per_MV_per_cm": 0.5}, "O": {"coordination": 3.4, "bond_A": 2.151, "bader_charge_e": -1.34, "mean_born_charge_e": -2.63}}, "mean_stress_in_the_plane_GPa": 2.5, "vacancies'_and_guest_anions'_sites": [{"what": "anion vacancy", "bonded_sites": ["Zr", "Zr", "Zr"], "nearest_dopant_A": 3.6}], "effective_polar_frequency_per_cm": 336, "ions'_part_of_the_permittivity_33": {"linear": 12.2, "between fields of ±1 MV/cm": 12.2}}}}, "changes": {"from": "ZrO2 with Gd on 6.25% of the cation sites and compensating vacancies on 1.56% of the O sites, as a (001) film at 0% biaxial strain", "the polar phase's static permittivity normal to the film": {"r²SCAN+rVV10": -0.3, "r²SCAN": 0.2, "PBEsol": -0.2, "LDA": -3.4, "methods_agree_on_the_sign": "too close to tell"}, "the polar phase's e33, in C/m²": {"r²SCAN+rVV10": -0.34, "r²SCAN": -0.36, "PBEsol": -0.33, "LDA": -0.36, "methods_agree_on_the_sign": "yes"}, "the polar phase's d33 with its plane clamped, in pm/V": {"r²SCAN+rVV10": -1.09, "r²SCAN": -1.11, "PBEsol": -1.1, "LDA": -1.16, "methods_agree_on_the_sign": "yes"}, "the tetragonal phase's static permittivity normal to the film, with its fourfold axis in the film's plane": {"r²SCAN+rVV10": 16.6, "r²SCAN": -30.3, "PBEsol": -44.1, "LDA": 9.7, "methods_agree_on_the_sign": "no"}, "the monoclinic phase's static permittivity normal to the film, with its long axis (when stress-free) along the film's normal and its twofold axis in the film's plane": {"r²SCAN+rVV10": 0.4, "r²SCAN": 0.5, "PBEsol": 0.5, "LDA": 0.3, "methods_agree_on_the_sign": "yes"}}, "r²SCAN+rVV10_structure_of_the_polar_phase": {"cell_A": [[10.659, 0.0, 0.0], [0.0, 10.277, 0.0], [0.059, 0.079, 10.186]], "fractional_positions": {"Gd": "0.9931 0.9936 0.9895; 0.7631 0.4938 0.7504", "Zr": "0.9831 0.9962 0.4961; 0.9981 0.7622 0.7382; 0.0129 0.7588 0.2474; 0.9886 0.4932 0.0031; 0.9857 0.4914 0.4984; 0.0141 0.2585 0.7489; 0.0142 0.2607 0.2491; 0.7599 0.9954 0.7455; 0.7663 0.9932 0.2472; 0.7327 0.7613 0.0029; 0.7330 0.7598 0.4981; 0.7649 0.4934 0.2479; 0.7364 0.2600 0.0018; 0.7327 0.2567 0.4959; 0.4856 0.9962 0.0018; 0.4833 0.9895 0.5027; 0.5144 0.7595 0.7566; 0.5160 0.7573 0.2538; 0.4847 0.4938 0.0014; 0.4882 0.4912 0.4998; 0.5179 0.2529 0.7525; 0.5149 0.2579 0.2495; 0.2640 0.9864 0.7507; 0.2664 0.9932 0.2553; 0.2457 0.7632 0.0170; 0.2335 0.7563 0.5021; 0.2739 0.4713 0.7403; 0.2650 0.4928 0.2553; 0.2340 0.2590 0.0050; 0.2335 0.2513 0.4962", "O": "0.8541 0.8545 0.8650; 0.8800 0.8621 0.6172; 0.8627 0.8587 0.3721; 0.8821 0.8514 0.1252; 0.9515 0.5967 0.8297; 0.8327 0.6054 0.5665; 0.9349 0.5919 0.3191; 0.8192 0.5922 0.0688; 0.8764 0.3477 0.8802; 0.8911 0.3548 0.6188; 0.8611 0.3619 0.3746; 0.8860 0.3620 0.1281; 0.9287 0.0884 0.7963; 0.8113 0.0895 0.5615; 0.9321 0.0936 0.3192; 0.8140 0.0966 0.0742; 0.6109 0.8994 0.8756; 0.6308 0.8873 0.6263; 0.6118 0.8918 0.3762; 0.6345 0.8937 0.1262; 0.6633 0.6620 0.8385; 0.5731 0.6492 0.5837; 0.6817 0.6574 0.3257; 0.5671 0.6561 0.0810; 0.6064 0.3884 0.8784; 0.6300 0.3823 0.6183; 0.6123 0.3923 0.3709; 0.6371 0.3934 0.1245; 0.6828 0.1602 0.8236; 0.5667 0.1499 0.5758; 0.6800 0.1585 0.3197; 0.5654 0.1604 0.0724; 0.3654 0.8593 0.8809; 0.3815 0.8536 0.6277; 0.3625 0.8573 0.3777; 0.3890 0.8604 0.1295; 0.4008 0.6021 0.8327; 0.3220 0.5894 0.5753; 0.4323 0.5937 0.3283; 0.3209 0.5950 0.0826; 0.3671 0.3505 0.8724; 0.3853 0.3532 0.6251; 0.3636 0.3571 0.3754; 0.3871 0.3608 0.1243; 0.4287 0.0895 0.8219; 0.3151 0.0883 0.5757; 0.4309 0.0933 0.3272; 0.3180 0.0937 0.0774; 0.1264 0.8442 0.8659; 0.1304 0.8933 0.6223; 0.1117 0.8895 0.3749; 0.1447 0.8901 0.1293; 0.0812 0.6472 0.5918; 0.1808 0.6554 0.3305; 0.0766 0.6573 0.0725; 0.1250 0.3987 0.8721; 0.1385 0.3840 0.6221; 0.1136 0.3906 0.3746; 0.1390 0.3987 0.1262; 0.1724 0.1423 0.8347; 0.0669 0.1574 0.5689; 0.1810 0.1561 0.3240; 0.0709 0.1731 0.0778"}}, "notes_on_the_results": {"doubts": ["In r²SCAN and PBEsol the tetragonal cell has distorted with the cell's own period, and only 0 to 23% of the Hf and Zr that could have eight bonds keep them. That can halve its permittivity. The other methods are in a less distorted form.", "The methods disagree widely on the tetragonal phase's mean static permittivity: from 19.7 to 63.3."]}, "run_times": ["one phase's search with PET-MAD, and its r²SCAN+rVV10 relaxations in our DFT code, 3 runs (95 atoms): 786 to 901 s each on 4 vCPUs (AMD EPYC).", "one phase's search with PET-MAD, and its r²SCAN+rVV10 relaxations in our DFT code, 3 runs (95 atoms): 979 to 1,128 s each on 8 vCPUs (AMD EPYC).", "one phase's r²SCAN+rVV10 relaxations in our DFT code as a clamped film, with starts and steps from PET-MAD, 3 runs (95 atoms): 176 to 507 s each on 8 vCPUs (AMD EPYC, Intel Xeon).", "r²SCAN+rVV10 relaxations and responses to fields and strains, for 3 phases, in our DFT code (95 atoms): 5,543 s on 16 vCPUs (AMD EPYC 9755).", "the phases relaxed again in r²SCAN, in our DFT code, with steps from PET-MAD (95 atoms): 627 s on 8 vCPUs (Intel Xeon).", "r²SCAN relaxations and responses to fields and strains, for 3 phases, in our DFT code (95 atoms): 2,241 s on 16 vCPUs (Intel Xeon 6975P-C).", "the phases relaxed again in PBEsol, in our DFT code, with steps from PET-MAD (95 atoms): 246 s on 8 vCPUs (AMD EPYC).", "PBEsol relaxations and responses to fields and strains, for 3 phases, in our DFT code (95 atoms): 2,416 s on 16 vCPUs (AMD EPYC 9755).", "the phases relaxed again in LDA, in our DFT code, with steps from PET-MAD (95 atoms): 128 s on 8 vCPUs (AMD EPYC).", "LDA relaxations and responses to fields and strains, for 3 phases, in our DFT code (95 atoms): 3,848 s on 16 vCPUs (Intel Xeon).", "HSE06 single points in our DFT code, with a search for lower electronic states (95 atoms): 26 s on one H100."]}